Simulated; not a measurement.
{"title": "First ligand exchange, on hydroxylated monoclinic HfO₂(-111), with 2.3 terminal OH, 2.3 bridging OH and 2.3 H₂O per nm²: AlMe₃ monomer binds at O–H and loses Me as CH₄", "sort": "first ligand exchange", "process": "Steps of this sort occur in a precursor's half-cycle of atomic layer deposition. These molecules and this surface are one of many combinations that were calculated for comparison, and need not be a working process.", "equation": "O–H* + AlMe₃ → O–AlMe₂* + CH₄", "notation": "A star marks what is bound to the surface. Me is methyl. AlMe₃ arrives as a monomer. Such compounds can form dimers or chains, and the energies leave out what it takes to part those.", "surface": "hydroxylated monoclinic HfO₂(-111), with 2.3 terminal OH, 2.3 bridging OH and 2.3 H₂O per nm²", "molecules": ["AlMe₃, trimethylaluminium (TMA)", "CH₄, methane"], "series": [{"series": "on several surfaces: AlMe₃ monomer binds at X–H and loses Me as CH₄", "what_changes": "the surface", "here": "hydroxylated monoclinic HfO₂(-111), with 2.3 terminal OH, 2.3 bridging OH and 2.3 H₂O per nm²"}, {"series": "on hydroxylated monoclinic HfO₂(-111), with 2.3 terminal OH, 2.3 bridging OH and 2.3 H₂O per nm²: MMe₃ binds at O–H and loses Me as CH₄", "what_changes": "the central atom M", "here": "Al (monomer)"}, {"series": "on hydroxylated monoclinic HfO₂(-111), with 2.3 terminal OH, 2.3 bridging OH and 2.3 H₂O per nm²: AlL₃ binds at O–H and loses L as HL", "what_changes": "the ligand L", "here": "Me (monomer)"}, {"series": "on hydroxylated monoclinic HfO₂(-111), with 2.3 terminal OH, 2.3 bridging OH and 2.3 H₂O per nm²: a precursor of Al binds at O–H and loses Me as CH₄", "what_changes": "the rest of the precursor", "here": "AlMe₃ monomer"}], "method": {"slab": "The slab was cut from the bulk crystal, with 3 trilayers, of which the lowest is held. Water was partly split on it, at places that were sought with the learned potential PET-MAD and ranked in r²SCAN+rVV10. Its back has the same ending, which is held too. The cell has r²SCAN+rVV10's own lattice constants. For this record DFT relaxed all but the 54 held atoms of the slab's 144 (Hf₃₆H₂₄O₈₄), in a periodic cell of 11.87 by 12.09 Å at 114° (1.31 nm²) that is 27.5 Å high.", "dft": "Plane-wave PAW DFT in our DFT code, with a cutoff of 540 eV (around which the plane waves fade out), the Γ point alone, Gaussian smearing of 0.01 eV and a dipole correction. Each gas is one molecule in a box, at the same cutoff. Structures were converged on r²SCAN+rVV10's own forces, to 0.03 eV/Å unless a doubt says otherwise, by our optimiser, in which a learned potential only chooses the next point. Each energy is then a single point with a search for lower electronic states, magnetic ones included. The values in HSE06-D3(BJ), rev-vdW-DF2, RPBE and ωB97M-V are such single points on r²SCAN+rVV10's structures, and not those methods' own minima or saddles. RPBE has no dispersion term, so can put a state that dispersion binds, as it does a large adsorbed molecule, far too high.", "search": "Paths were searched with the potential PET-MAD (PET-MAD-S 1.6, learned from r²SCAN without spin), with D3(BJ) added. From 30 choices of reacting atoms it relaxed 224 poses with the bonds half made, tried to climb from 32 of them to saddles, and drove the bonds from 20 other starts, and found 49 paths, repeats included. The choices were of these sorts: at an OH₂ bonded to one Hf, with that group's own hydrogen; at an OH bonded to one Hf, with that group's own hydrogen; at an OH bonded to two Hf, with that group's own hydrogen; at an OH₂ bonded to one Hf, with the proton of a neighbour, an OH bonded to one Hf; at an OH bonded to two Hf, with the proton of a neighbour, an OH bonded to one Hf; at an OH₂ bonded to one Hf, with the proton of a neighbour, an OH bonded to two Hf; at an OH bonded to one Hf, with the proton of a neighbour, an OH₂ bonded to one Hf; at an OH bonded to one Hf, with the proton of a neighbour, an OH bonded to two Hf; and 5 more. A second learned potential made 192 further searches for saddles and relaxed 200 poses of the adsorbed gas. 7 of the lowest paths were then tried in DFT. The record gives one that runs downhill from the gas if there is one, and otherwise the lowest, preferring those without side reactions. Each saddle has a negative curvature in DFT, and was followed down on both sides. A lower path, or another reaction altogether, may exist. Any barrier between the gas and the path's start wasn't searched for in DFT.", "zero_point_terms": "They are harmonic, from the vibrations of 23 atoms at and around the reacting bonds, with all the others held. Each is for r²SCAN+rVV10's own states, and needn't suit a method whose value is between others.", "warnings": "The optimiser's points go through the program's interface for dynamics, which can warn of a trajectory's energy whenever the search jumps to an unrelated structure. A real change of electronic state at a given structure shows against its single point, and is then listed as a doubt."}, "known_errors": ["This sort of step missed our check against measurements. Against 4 measured apparent activation energies, of silanes with silica's OH and of water with Al–CH₃, with zero-point terms added, r²SCAN+rVV10 was off by 0.27 eV on average (31% of their mean size), and too low in 2. On the same structures the error was 0.26 eV (30%) in HSE06-D3(BJ), 0.28 eV (33%) in rev-vdW-DF2, 0.48 eV (56%) in RPBE. Of 5 differences over 0.3 eV between those cases, r²SCAN+rVV10 had the right sign in 3, and was off by 0.45 eV (55%) on average. One reference was measured in supercritical CO₂, and one is our slope through two measured rates. No barrier of a metal precursor, or on a nitride, was checked. As a rough test of energies, one molecule's ligand exchanges in r²SCAN+rVV10 released this share of a whole cycle's measured heat, which includes the film's condensation: 72% for Al₂O₃.", "In 97 random steps of this kind, searched with one potential, a second search with twice the tries found a path more than 0.1 eV lower, or one with no barrier, in 16, where barriers averaged 0.9 eV. Three slower ones hadn't ended, and neither search can find a mechanism that wasn't among its routes.", "On our structures, mostly of non-metals, VASP's single points repeated 133 of r²SCAN+rVV10's barriers to 0.008 eV on average (1% of their mean size), and 159 reaction energies to 0.012 eV (1%). A finer k-mesh moved such values by under 0.01 eV on average (under 1%), and by 0.17 eV at most.", "Energies are electronic ones, extrapolated to no smearing, with no zero-point, thermal or entropy terms and no spin–orbit coupling. They hold for this slab and coverage, and the slab's size wasn't varied for this case."], "reacting_bonds": {"site_and_mechanism": "at an OH bonded to one Hf, with the proton of a neighbour, an OH₂ bonded to one Hf", "bonds_to_form": ["H140–C150", "Al145–O130"], "bonds_to_break": ["O134–H140", "Al145–C150"]}, "outcome": "One saddle was found on the path.", "values": [{"quantity": "barrier", "definition": "The energy of the saddle less that of the adsorbed complex. The path itself starts 0.22 eV above the latter, and no barrier between those two was calculated.", "eV": {"r²SCAN+rVV10": 0.52, "HSE06-D3(BJ)": 0.52, "rev-vdW-DF2": 0.43, "RPBE": 0.23, "ωB97M-V": 0.65}, "agreement": "The slab's 4 methods with dispersion span 0.22 eV, or 42% of r²SCAN+rVV10's value.", "zero_point_term_to_add_eV": {"r²SCAN+rVV10": -0.11}}, {"quantity": "saddle's energy from the gas", "definition": "The energy of the saddle less that of the reactants apart. It's negative where the saddle lies below the gas's level.", "eV": {"r²SCAN+rVV10": -1.14, "HSE06-D3(BJ)": -1.16, "rev-vdW-DF2": -0.89, "RPBE": 0.0, "ωB97M-V": -0.98}, "agreement": "The slab's 4 methods with dispersion agree on the sign, and span 0.27 eV, or 24% of r²SCAN+rVV10's value.", "zero_point_term_to_add_eV": {"r²SCAN+rVV10": -0.04}}, {"quantity": "reverse barrier", "definition": "The energy of the saddle less that of the path's end.", "eV": {"r²SCAN+rVV10": 2.21, "HSE06-D3(BJ)": 2.24, "rev-vdW-DF2": 2.13, "RPBE": 2.16, "ωB97M-V": 2.38}, "agreement": "The slab's 4 methods with dispersion span 0.25 eV, or 11% of r²SCAN+rVV10's value.", "zero_point_term_to_add_eV": {"r²SCAN+rVV10": -0.11}}, {"quantity": "adsorption energy", "definition": "The energy of the adsorbed complex less that of the reactants apart. It's negative where the gas binds. The value includes a change of the surface's own, in which O133–H136 parted. Only places near the reacting sites were searched.", "eV": {"r²SCAN+rVV10": -1.66, "HSE06-D3(BJ)": -1.69, "rev-vdW-DF2": -1.32, "RPBE": -0.23, "ωB97M-V": -1.63}, "agreement": "The slab's 4 methods with dispersion agree on the sign, and span 0.37 eV, or 22% of r²SCAN+rVV10's value. RPBE, without dispersion, has the same sign as r²SCAN+rVV10.", "zero_point_term_to_add_eV": {"r²SCAN+rVV10": 0.07}}, {"quantity": "reaction energy", "definition": "The energy of the products apart less that of the reactants apart. It's negative where the step releases energy. The surface after was relaxed from this path's end, and may not be in its lowest form.", "eV": {"r²SCAN+rVV10": -3.05, "HSE06-D3(BJ)": -3.1, "rev-vdW-DF2": -2.79, "RPBE": -2.31, "ωB97M-V": -3.06}, "agreement": "The slab's 4 methods with dispersion agree on the sign, and span 0.31 eV, or 10% of r²SCAN+rVV10's value. RPBE, without dispersion, has the same sign as r²SCAN+rVV10.", "zero_point_term_to_add_eV": {"r²SCAN+rVV10": 0.03}}, {"quantity": "reaction energy to the lowest product found", "definition": "The same equation's energy, to the lowest product of a separate search over sites and conformers, which a learned potential proposed and DFT relaxed. No path to that product was calculated. This case's series take this value. Its route or site, before it relaxed: at an OH bonded to one Hf, with the proton of a neighbour, an OH₂ bonded to one Hf. In it O130 is bonded to H142, Al145 and Hf103; O134 is bonded to H138, Al145 and Hf112; Al145 is bonded to O134, O130, C154 and C146.", "eV": {"r²SCAN+rVV10": -3.28, "HSE06-D3(BJ)": -3.26, "rev-vdW-DF2": -2.96, "RPBE": -2.36, "ωB97M-V": -3.28}, "agreement": "The slab's 4 methods with dispersion agree on the sign, and span 0.32 eV, or 10% of r²SCAN+rVV10's value. RPBE, without dispersion, has the same sign as r²SCAN+rVV10."}, {"quantity": "reaction energy before anything leaves", "definition": "The energy of the path's end less that of the reactants apart.", "eV": {"r²SCAN+rVV10": -3.35, "HSE06-D3(BJ)": -3.41, "rev-vdW-DF2": -3.02, "RPBE": -2.16, "ωB97M-V": -3.37}, "agreement": "The slab's 4 methods with dispersion agree on the sign, and span 0.39 eV, or 12% of r²SCAN+rVV10's value. RPBE, without dispersion, has the same sign as r²SCAN+rVV10.", "zero_point_term_to_add_eV": {"r²SCAN+rVV10": 0.07}}, {"quantity": "desorption energy of what leaves", "definition": "The energy of the products apart less that of the path's end. It includes the surface's relaxation afterwards, and no barrier to it was searched for.", "eV": {"r²SCAN+rVV10": 0.3, "HSE06-D3(BJ)": 0.31, "rev-vdW-DF2": 0.23, "RPBE": -0.15, "ωB97M-V": 0.31}, "agreement": "The slab's 4 methods with dispersion agree on the sign, and span 0.08 eV, or 27% of r²SCAN+rVV10's value. RPBE, without dispersion, has the opposite sign to r²SCAN+rVV10.", "zero_point_term_to_add_eV": {"r²SCAN+rVV10": -0.05}}], "rate_constants": {"about": "log₁₀ of rates in s⁻¹ over one saddle at one site, by harmonic transition-state theory. Each takes its method's energies, and r²SCAN+rVV10's quantum vibrations of the atoms that the zero-point terms cover, with those under 50 cm⁻¹ raised to that. The spread is that of the methods with dispersion. It isn't the whole error, since tunnelling, other paths, anharmonic motion and the other atoms' entropy are left out. None is given where a barrier is too low for the theory, or from a molecule that the method binds by under 3kT. They haven't been checked against measurements, and aren't rates of growth or etching.", "tables": [{"of": "From the adsorbed complex over the saddle. The molecule can desorb instead, so this doesn't rank gases by how readily they react.", "rates": [{"celsius": 100, "log10_per_second": {"r²SCAN+rVV10": 7.5, "HSE06-D3(BJ)": 7.4, "rev-vdW-DF2": 8.7, "RPBE": 11.4, "ωB97M-V": 5.7}, "spread_in_decades": 3.0}, {"celsius": 200, "log10_per_second": {"r²SCAN+rVV10": 8.7, "HSE06-D3(BJ)": 8.7, "rev-vdW-DF2": 9.7, "RPBE": 11.8, "ωB97M-V": 7.3}, "spread_in_decades": 2.4}, {"celsius": 300, "log10_per_second": {"r²SCAN+rVV10": 9.5, "HSE06-D3(BJ)": 9.5, "rev-vdW-DF2": 10.3, "RPBE": 12.1, "ωB97M-V": 8.4}, "spread_in_decades": 1.9}, {"celsius": 400, "log10_per_second": {"r²SCAN+rVV10": 10.1, "HSE06-D3(BJ)": 10.1, "rev-vdW-DF2": 10.8, "RPBE": null, "ωB97M-V": 9.1}, "spread_in_decades": 1.7}]}, {"of": "Backwards from the path's end over the saddle. The molecule can desorb instead, so this doesn't rank gases by how readily they react.", "rates": [{"celsius": 100, "log10_per_second": {"r²SCAN+rVV10": -16.7, "HSE06-D3(BJ)": -17.2, "rev-vdW-DF2": -15.6, "RPBE": null, "ωB97M-V": -19.1}, "spread_in_decades": 3.5}, {"celsius": 200, "log10_per_second": {"r²SCAN+rVV10": -10.8, "HSE06-D3(BJ)": -11.1, "rev-vdW-DF2": -9.9, "RPBE": null, "ωB97M-V": -12.6}, "spread_in_decades": 2.7}, {"celsius": 300, "log10_per_second": {"r²SCAN+rVV10": -6.9, "HSE06-D3(BJ)": -7.2, "rev-vdW-DF2": -6.2, "RPBE": null, "ωB97M-V": -8.4}, "spread_in_decades": 2.2}, {"celsius": 400, "log10_per_second": {"r²SCAN+rVV10": -4.2, "HSE06-D3(BJ)": -4.4, "rev-vdW-DF2": -3.6, "RPBE": null, "ωB97M-V": -5.5}, "spread_in_decades": 1.9}]}]}, "notes": ["Al145–C150 parted between intermediate 1 and the path's end, along a rough scan that rose by 0.02 eV at most and stayed below the highest saddle.", "Where two minima follow each other on the path, the saddle between them wasn't located. They can differ in conformation or in bonding."], "states": {"about": "All of these are r²SCAN+rVV10's, unless a key names another method. An atom's number is its place in the cell, and a bonded neighbour is any atom within about 1.3 times the sum of the covalent radii, which at a saddle can be a mere contact. Energies count from the surface before the step, with any arriving gas far away. An imaginary wavenumber is from DFT's curvature along a direction that the optimiser's model gave, so its size is a lower limit. Stiff vibrations are the harmonic ones above 1300 cm⁻¹, of the atoms around the reacting bonds alone. A slab's gap and edges are those of the whole thin slab at its k-points, surface states and underside included, so they aren't the material's own. Where a molecule has no bound empty level, its LUMO is a state of its box. The dipole is the whole cell's, and is positive where its positive end is on top.", "in_order": [{"state": "the surface before the step", "is": "a minimum", "lengths_Å": {"O134–H140": 0.97}, "stiff_vibrations_per_cm": [1414, 1668, 2904, 2914, 3743, 3830], "bonded_neighbours_Å": {"O130": "H142 0.96, Hf103 2.09", "O134": "H140 0.97, H138 1.01, Hf112 2.29", "H140": "O134 0.97"}, "bader_charges_e": {"O130": -1.27, "O134": -1.24, "H140": 0.6}, "gap_eV": {"r²SCAN+rVV10": 4.85, "HSE06-D3(BJ)": 5.89}, "band_edges_from_the_vacuum_eV": {"r²SCAN+rVV10": {"highest_filled": -6.57, "lowest_empty": -1.72}, "HSE06-D3(BJ)": {"highest_filled": -7.28, "lowest_empty": -1.39}}, "dipole_e_Å": 0.0}, {"state": "the arriving gas", "is": "a molecule of AlC₃H₉", "lengths_Å": {"Al145–C150": 1.95}, "bonded_neighbours_Å": {"Al145": "C146 1.95, C150 1.95, C154 1.95", "C150": "H151 1.09, H152 1.09, H153 1.10, Al145 1.95"}, "bader_charges_e": {"Al145": 2.35, "C150": -0.75}, "homo_lumo_gap_eV": {"r²SCAN+rVV10": 5.74, "HSE06-D3(BJ)": 6.39}}, {"state": "the adsorbed complex", "is": "a minimum off the path, the lowest that was found with the gas whole, which may lie at another site", "energy_eV": -1.66, "lengths_Å": {"Al145–C150": 1.99, "Al145–O133": 1.89, "H156–Hf117": 2.42}, "bonded_neighbours_Å": {"Hf117": "O93 2.00, O111 2.07, O96 2.13, O120 2.14, O123 2.18, O126 2.20", "O133": "H139 0.97, Al145 1.89, Hf114 2.26", "Al145": "O133 1.89, C146 1.97, C150 1.99, C154 2.01", "C150": "H152 1.10, H153 1.10, H151 1.10, Al145 1.99", "H156": "C154 1.10"}, "bader_charges_e": {"Hf117": 2.72, "O133": -1.39, "Al145": 2.43, "C150": -0.67, "H156": -0.09, "sum over the atoms from the gas": 0.04}, "gap_eV": {"r²SCAN+rVV10": 3.99, "HSE06-D3(BJ)": 4.91}, "dipole_e_Å": -0.28, "other_bonds_since_the_reactants": "O132–H136 and O133–Al145 formed, and O133–H136 parted"}, {"state": "the path's start", "is": "a minimum", "energy_eV": -1.44, "lengths_Å": {"H140–C150": 2.27, "Al145–O130": 1.88, "O134–H140": 0.97, "Al145–C150": 1.99}}, {"state": "the saddle", "is": "a saddle", "energy_eV": -1.14, "lengths_Å": {"H140–C150": 1.37, "Al145–O130": 1.83, "O134–H140": 1.26, "Al145–C150": 2.11}, "angles_deg": {"O134–H140–C150": 167, "Al145–C150–H140": 72, "C150–Al145–O130": 104}, "imaginary_wavenumber_per_cm": 948, "bonded_neighbours_Å": {"O130": "H142 0.97, Al145 1.83, Hf103 2.20", "O134": "H138 0.96, Hf112 2.13", "H140": "C150 1.37", "Al145": "O130 1.83, C154 1.96, C146 1.98, C150 2.11", "C150": "H153 1.09, H151 1.09, H152 1.10, H140 1.37, Al145 2.11"}, "bader_charges_e": {"O130": -1.43, "O134": -1.25, "H140": 0.46, "Al145": 2.44, "C150": -0.67}, "gap_eV": {"r²SCAN+rVV10": 4.4, "HSE06-D3(BJ)": 5.36}, "dipole_e_Å": -0.18}, {"state": "intermediate 1", "is": "a minimum", "energy_eV": -1.45, "lengths_Å": {"H140–C150": 1.11, "Al145–O130": 1.78, "O134–H140": 2.0, "Al145–C150": 2.47}}, {"state": "the path's end", "is": "a minimum", "energy_eV": -3.35, "lengths_Å": {"H140–C150": 1.09, "Al145–O130": 1.85, "O134–H140": 3.02, "Al145–C150": 4.78}, "bonded_neighbours_Å": {"O130": "H142 0.97, Al145 1.85, Hf103 2.17", "O134": "H138 0.97, Al145 1.83, Hf112 2.20", "H140": "C150 1.09", "Al145": "O134 1.83, O130 1.85, C154 1.96, C146 1.97", "C150": "H152 1.09, H153 1.09, H140 1.09, H151 1.10"}, "bader_charges_e": {"O130": -1.41, "O134": -1.4, "H140": 0.03, "Al145": 2.47, "C150": -0.04}, "gap_eV": {"r²SCAN+rVV10": 4.06, "HSE06-D3(BJ)": 5.02}, "dipole_e_Å": -0.25, "other_bonds_since_the_reactants": "O134–Al145 formed"}, {"state": "the surface after the step", "is": "a minimum", "lengths_Å": {"Al145–O130": 1.85}, "bonded_neighbours_Å": {"O130": "H142 0.97, Al145 1.85, Hf103 2.16", "O134": "H138 0.97, Al145 1.82, Hf112 2.19", "Al145": "O134 1.82, O130 1.85, C154 1.95, C146 1.97"}, "bader_charges_e": {"O130": -1.4, "O134": -1.4, "Al145": 2.47}, "gap_eV": {"r²SCAN+rVV10": 4.01, "HSE06-D3(BJ)": 4.97}, "band_edges_from_the_vacuum_eV": {"r²SCAN+rVV10": {"highest_filled": -6.15, "lowest_empty": -2.14}, "HSE06-D3(BJ)": {"highest_filled": -6.77, "lowest_empty": -1.8}}, "dipole_e_Å": -0.31, "other_bonds_since_the_reactants": "O134–Al145 formed"}, {"state": "the leaving gas", "is": "a molecule of CH₄", "lengths_Å": {"H140–C150": 1.09}, "bonded_neighbours_Å": {"H140": "C150 1.09", "C150": "H152 1.09, H151 1.09, H153 1.09, H140 1.09"}, "bader_charges_e": {"H140": -0.01, "C150": 0.02}, "homo_lumo_gap_eV": {"r²SCAN+rVV10": 9.74, "HSE06-D3(BJ)": 10.18}}]}, "structures": {"about": "Positions in Å of the reacting groups and the atoms that hold them, with the vacuum along +z. The slab is periodic in its plane, so two bonded atoms may be printed a cell apart. The minima and saddles are r²SCAN+rVV10's.", "the path's start": "Hf103 1.97 5.64 14.80; Hf112 -1.15 6.92 14.99; O130 1.94 5.12 16.92; O134 -1.04 7.07 17.24; H138 -0.91 6.23 17.72; H140 -0.34 7.66 17.56; H142 2.89 4.98 17.05; Al145 1.23 5.30 18.65; C146 -0.61 4.44 18.61; H147 -1.34 4.51 17.79; H148 -1.17 4.69 19.52; H149 -0.39 3.37 18.70; C150 1.31 7.25 19.06; H151 1.46 7.90 18.18; H152 2.18 7.44 19.70; H153 0.45 7.64 19.62; C154 2.45 4.17 19.72; H155 2.14 4.12 20.77; H156 2.51 3.14 19.36; H157 3.48 4.56 19.73", "the saddle": "Hf103 1.96 5.65 14.78; Hf112 -1.14 6.93 15.07; O130 1.95 5.22 16.94; O134 -1.04 6.95 17.20; H138 -1.49 6.18 17.57; H140 -0.01 7.16 17.89; H142 2.91 5.10 17.03; Al145 1.23 5.58 18.58; C146 -0.40 4.48 18.86; H147 -1.02 4.30 17.97; H148 -1.07 4.92 19.61; H149 -0.12 3.50 19.25; C150 1.03 7.68 18.63; H151 0.67 8.60 18.16; H152 2.10 7.70 18.41; H153 0.89 7.80 19.71; C154 2.69 5.27 19.85; H155 2.41 5.49 20.88; H156 3.01 4.22 19.84; H157 3.58 5.87 19.64", "the path's end": "Hf103 1.98 5.65 14.76; Hf112 -1.12 6.93 15.02; O130 1.81 5.50 16.92; O134 -0.79 6.76 17.19; H138 -1.53 6.20 17.44; H140 -0.95 9.70 17.89; H142 2.72 5.40 17.23; Al145 0.65 6.20 18.17; C146 -0.05 4.67 19.20; H147 -0.64 3.97 18.59; H148 -0.70 4.97 20.03; H149 0.75 4.07 19.65; C150 -1.10 10.64 18.42; H151 -1.35 11.46 17.74; H152 -0.18 10.89 18.95; H153 -1.91 10.54 19.13; C154 1.58 7.70 19.01; H155 0.99 8.17 19.80; H156 2.53 7.42 19.47; H157 1.79 8.48 18.27"}, "notes_on_the_results": {"doubts": ["By the adsorbed complex, O133–H136 parted too. The equation doesn't show that, and the energies include it."]}, "run_times": ["search for the step's paths with the learned potential PET-MAD and D3(BJ) (157 atoms): 6,788 s on 16 vCPUs (AMD EPYC).", "first guesses at the step's saddles with the learned potential PET-MAD and D3(BJ) (157 atoms): 856 s on 16 vCPUs (AMD EPYC).", "searches for saddles and their ends with a learned potential, and not DFT, 3 runs (157 atoms): 39 to 213 s each on one shared H100.", "turning groups about their bonds, with no energies: 4 s on 4 vCPUs (Intel Xeon).", "relaxations with a learned potential, and not DFT, 2 runs (152 to 157 atoms): 52 to 54 s each on one shared H100.", "checks of the proposed structures with the learned potential PET-MAD and D3(BJ), 2 runs (157 atoms): 85 to 315 s each on 8 vCPUs (AMD EPYC, Intel Xeon).", "r²SCAN+rVV10 relaxation in our DFT code, with the learned potential PET-MAD choosing the steps, 10 runs (144 to 157 atoms): 61 to 193 s each on 16 vCPUs (AMD EPYC, Intel Xeon).", "r²SCAN+rVV10 single point in our DFT code, with a search for lower electronic states, 14 runs (144 to 157 atoms): 119 to 360 s each on 16 vCPUs (AMD EPYC, AMD EPYC 9755, Intel Xeon).", "r²SCAN+rVV10 relaxation of a molecule in our DFT code, with the learned potential PET-MAD choosing the steps, 3 runs (5 to 13 atoms): 22 to 27 s each on 8 vCPUs (AMD EPYC, Intel Xeon).", "r²SCAN+rVV10 single point of a molecule in our DFT code, with a search for lower electronic states, 3 runs (5 to 13 atoms): 19 to 34 s each on 8 vCPUs (AMD EPYC, Intel Xeon).", "r²SCAN+rVV10 search for saddles and their ends in our DFT code, with the learned potential PET-MAD choosing the steps (157 atoms): 1,899 s on 16 vCPUs (AMD EPYC).", "search for the lowest product with the learned potential PET-MAD and D3(BJ) (157 atoms): 736 s on 16 vCPUs (AMD EPYC).", "relaxations with the learned potential PET-MAD and D3(BJ) (152 atoms): 81 s on 16 vCPUs (Intel Xeon).", "rev-vdW-DF2 single point in our DFT code, with a search for lower electronic states, 2 runs (144 to 152 atoms): 67 to 135 s each on 16 vCPUs (AMD EPYC, Intel Xeon).", "RPBE single point in our DFT code, with a search for lower electronic states, 2 runs (144 to 152 atoms): 99 to 124 s each on 16 vCPUs (AMD EPYC, Intel Xeon).", "HSE06-D3(BJ) single point in our DFT code, with a search for lower electronic states, 2 runs (144 to 152 atoms): 24 to 28 s each on one H100.", "ωB97M-V single point in our DFT code, with a search for lower electronic states, 2 runs (144 to 152 atoms): 64 to 67 s each on one H100.", "rev-vdW-DF2 single point of a molecule in our DFT code, with a search for lower electronic states, 2 runs (5 to 13 atoms): 17 to 18 s each on 8 vCPUs (AMD EPYC).", "RPBE single point of a molecule in our DFT code, with a search for lower electronic states, 2 runs (5 to 13 atoms): 7 to 9 s each on 8 vCPUs (AMD EPYC).", "HSE06-D3(BJ) single point of a molecule in our DFT code, with a search for lower electronic states, 2 runs (5 to 13 atoms): 14 to 23 s each on 8 vCPUs (AMD EPYC).", "ωB97M-V single point of a molecule in our DFT code, with a search for lower electronic states, 2 runs (5 to 13 atoms): 47 to 65 s each on 8 vCPUs (AMD EPYC).", "rev-vdW-DF2 single points on 4 structures in our DFT code, with a search for lower electronic states (157 atoms): 284 s on 16 vCPUs (AMD EPYC).", "RPBE single points on 4 structures in our DFT code, with a search for lower electronic states (157 atoms): 690 s on 16 vCPUs (Intel Xeon).", "HSE06-D3(BJ) single points on 4 structures in our DFT code, with a search for lower electronic states (157 atoms): 89 s on one H100.", "ωB97M-V single points on 4 structures in our DFT code, with a search for lower electronic states (157 atoms): 199 s on one H100.", "r²SCAN+rVV10 force constants by finite differences in our DFT code, 5 runs (144 to 157 atoms): 678 to 4,098 s each on 16 vCPUs (AMD EPYC, Intel Xeon).", "r²SCAN+rVV10 force constants by finite differences in our DFT code, 2 runs (5 to 13 atoms): 91 to 294 s each on 8 vCPUs (AMD EPYC)."]}